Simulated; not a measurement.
{"formula": "KLiBr2", "space_group": "Cmcm", "property": "electric field gradients and quadrupole couplings", "method": {"name": "r²SCAN+rVV10", "program": "our DFT code", "known_error": "In our tests on 74 crystals, 83 quadrupole couplings of various elements lay typically 10% from the measured ones, and within 25% four times in five, though small ones can be far off."}, "notes": ["The gradients are for atoms at rest. Vzz is the tensor's principal value of largest size. A coupling is the size of eQVzz/h, for the isotope's tabulated quadrupole moment Q (Stone, IAEA, INDC(NDS)-0833, 2021). A site's number counts its element's sites in the structure's order.", "The remaining notes are on the crystal's structure and ground state.", "The gap of a halide in r²SCAN+rVV10 is typically 25 to 35% too narrow, by our tests."], "caution": "Some of these results are doubtful; see the notes after them.", "values": {"sites": {"K": {"Vzz_1e21_V_per_m2": 0.64, "asymmetry": 0.29, "isotope": "39K", "quadrupole_coupling_size_MHz": 0.94, "highest_NQR_line_MHz": 0.476}, "Li": {"Vzz_1e21_V_per_m2": -0.038, "asymmetry": 0.88, "isotope": "7Li", "quadrupole_coupling_size_MHz": 0.037, "highest_NQR_line_MHz": 0.021}, "Br1": {"Vzz_1e21_V_per_m2": 6.13, "asymmetry": 0.16, "Vzz_axis": "at 16° to its shortest bond (to Li)", "isotope": "79Br", "quadrupole_coupling_size_MHz": 45.8, "highest_NQR_line_MHz": 23.0}, "Br2": {"Vzz_1e21_V_per_m2": 5.74, "asymmetry": 0.74, "Vzz_axis": "along a", "isotope": "79Br", "quadrupole_coupling_size_MHz": 42.9, "highest_NQR_line_MHz": 23.3}}}, "structure": {"cell": {"a": 4.252, "b": 14.448, "c": 7.454}, "sites": [["K", "4c", 0, 0.3798, 0.25], ["Li", "4c", 0, 0.1151, 0.25], ["Br", "4a", 0, 0, 0], ["Br", "4c", 0, 0.7074, 0.25]], "relaxed_in": "r²SCAN+rVV10", "starting_structure": "a calculated one, made by putting other elements into a structure from the Materials Project or the Crystallography Open Database and relaxing it with the learned potential PET-OMat"}, "ground_state": {"method": "r²SCAN+rVV10", "program": "our DFT code", "energy_above_hull_meV_per_atom": 9, "magnetic_order": "none"}, "notes_on_the_results": {"notes": ["By Löwdin's projections, Br1's p orbital along the axis of Vzz holds 1.90 electrons, and the two across it 1.94 each on average; Br2's p orbital along the axis of Vzz holds 1.90 electrons, and the two across it 1.94 each on average. These counts move charge from anions to cations, so they compare only between sites with like neighbours, and to about 0.03 electron. In our tests an imbalance of under 0.2 electron followed the gradient poorly.", "Where the asymmetry is near 1, Vzz's sign and axis say little.", "The remaining notes are on the crystal's structure and ground state.", "An estimate puts this formula's other structure higher. It rests on a stored DFT result in VASP's r²SCAN+rVV10, shifted by a fit to the scale of our DFT code's r²SCAN+rVV10. Only the shift depends on a structure that a learned potential relaxed."]}, "run_times": {"this_property": ["Our DFT code, r²SCAN+rVV10 single point with electric field gradients (8 atoms, 162 k-points): 12 s on 4 vCPUs (Intel Xeon).", "Our DFT code, r²SCAN+rVV10 single point (8 atoms, 162 k-points): 15 s on 4 vCPUs (Intel Xeon).", "Together these used 1.8 vCPU-minutes."]}}